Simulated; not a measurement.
{"formula": "Ag2TeO4", "space_group": "C2/m", "property": "relaxed structure and formation energy", "method": {"name": "r²SCAN", "program": "our DFT code", "known_error": "On oxides and halides in our tests, it missed measured formation enthalpies by 0.07 eV per atom and volumes by 1% on average. Its competing phases and elements may have used any of our builds. Put on one zero, their energies agreed within 0.13 meV per atom in nine of ten, but about one magnetic run in fifty ended in another state."}, "notes": ["A learned potential took the relaxation's first steps, and DFT finished it. No distortion of lower symmetry was looked for, except any that an order of spins or orbitals brings, so the crystal may be unstable against one.", "The values with spin–orbit coupling rest on a further run, with no atom moved. All the others leave it out. In our tests on six compounds, our DFT code and VASP differed by 0.01 eV per atom on average in the coupling's effect on the formation energy.", "The hull is built from a list of measured and predicted phases of these elements, in the same method. Most of those were relaxed by a learned potential and then loosely by DFT, which in a few left the potential's cell as it was.", "In our tests the cohesive energies of 22 transition metals missed by 0.4 eV per atom on average, and a compound carries its elements' errors in proportion.", "A label such as O1 counts that element's sites, in the structure's order.", "The formation energy is relative to fcc Ag, trigonal Te and O₂ molecules.", "r²SCAN puts Cu's and Ag's filled d levels too high, so such a compound's gap is typically 0.8 to 1.5 eV too narrow, and can close."], "caution": "Some of these results are doubtful; see the notes after them.", "structure": {"cell": {"a": 12.601, "b": 3.087, "c": 5.212, "beta": 111.35}, "sites": [["Ag", "4i", 0.301, 0, 0.334], ["Te", "2a", 0, 0, 0], ["O", "4i", 0.1417, 0, 0.9636], ["O", "4i", 0.4508, 0, 0.7323]], "relaxed_in": "r²SCAN", "before_relaxation": {"source": "a calculated one from the Alexandria database", "space_group": "C2/m", "cell": {"a": 12.804, "b": 3.149, "c": 5.293, "beta": 112.02}, "sites": [["Ag", "4i", 0.3002, 0, 0.3327], ["Te", "2a", 0, 0, 0], ["O", "4i", 0.1417, 0, 0.9612], ["O", "4i", 0.4491, 0, 0.7307]]}}, "values": {"formation_energy_eV_per_atom": -0.636, "energy_above_hull_meV_per_atom": 44, "cohesive_energy_eV_per_atom": 3.4, "band_gap_eV": 0.0, "states_at_fermi_level_per_eV_per_atom": 0.05, "unenhanced_sommerfeld_coefficient_mJ_per_K2_per_mol_of_atoms": 0.13, "density_g_per_cm3": 7.16, "volume_Å3_per_atom": 13.49, "magnetic_order": "none", "formation_energy_with_spin_orbit_eV_per_atom": -0.624, "band_gap_with_spin_orbit_eV": 0.0, "states_at_fermi_level_with_spin_orbit_per_eV_per_atom": 0.06, "dimensions_of_bonding": 3, "is_polar": false, "nearest_neighbours_Å": {"Te–O": 1.86, "Ag–O": 2.22}, "neighbours": {"Ag": "4 O (1 at 2.22, 1 at 2.24 and 2 at 2.48 Å) and 4 Ag (2 at 2.94 and 2 at 3.09 Å)", "Te": "6 O (2 at 1.86 and 4 at 2.02 Å) [TeO₆ octahedron, angles 80 to 100°]", "O1": "1 Te at 1.86 Å and 3 Ag (1 at 2.22 and 2 at 2.48 Å)", "O2": "2 Te at 2.02 Å (100° apart) and 1 Ag at 2.24 Å"}, "lowest_mixture_of_other_formulas": [{"formula": "Ag2Te2O7", "space_group": "Imma", "share_of_atoms": 0.629, "formation_energy_eV_per_atom": -0.772, "structure_is_from": "the Materials Project"}, {"formula": "Ag6TeO6", "space_group": "R-3", "share_of_atoms": 0.371, "formation_energy_eV_per_atom": -0.48, "structure_is_by_analogy": true}], "energy_above_that_mixture_meV_per_atom": 28}, "notes_on_the_results": {"notes": ["The states at the Fermi level are averaged over about 0.1 eV. Its bands overlap so little that this average may be what gives it most of them, so they and the Sommerfeld coefficient are only rough.", "Through its 4 O, Ag shares edges with 2 Ag, and corners with 2 Ag (Ag–O–Ag 77°) and 5 Te. Through its 6 O, Te shares edges with 2 Te, and corners with 10 Ag.", "The crystal lies 44 meV per atom above another structure of this formula, one from the Materials Project in space group C2/c. That structure has a formation energy of −0.679 eV per atom and 13.7 Å³ per atom, and is listed with 42 atoms in its primitive cell. On its own mesh of k-points, that structure's gap is 0.3 eV in r²SCAN (a full calculation, which looks between those k-points, may find it up to 1 eV narrower, or closed). The Materials Project or the COD lists a sample in that space group.", "No lower state came from starting with parallel or opposed spins.", "It has no gap, as the valence and conduction bands overlap, by at least 0.17 eV.", "With spin–orbit coupling it has no gap, as the valence and conduction bands overlap by at least 0.17 eV. Without it there is none, as they overlap by at least 0.17 eV. The two overlaps come from different k-points, so a change in them needn't all be the coupling's."]}, "run_times": {"relaxation_and_ground_state": ["The learned potential PET-MAD, first guess at the structure, which DFT may not use (7 atoms): 11 s on 4 vCPUs (Intel Xeon).", "Our DFT code, r²SCAN single point, 11 runs: from 7 s (7 atoms, 96 k-points, spin-polarised) to 20 s (14 atoms, 100 k-points, spin-polarised, light settings) on 4 vCPUs (AMD EPYC), summing to 2.3 min.", "Our DFT code, r²SCAN single point, 2 runs: 9 s (7 atoms, 1,024 k-points) and 10 s (14 atoms, 120 k-points, spin-polarised, light settings) on 16 vCPUs (AMD EPYC).", "Our DFT code, r²SCAN relaxation (7 atoms, 450 k-points, 8 steps): 12 s on 16 vCPUs (AMD EPYC).", "Our DFT code, r²SCAN single point with band energies, 2 runs (7 atoms, 480 k-points): 9 s (bands at 677 k-points) and 19 s (bands at 2,241 k-points) on 16 vCPUs (AMD EPYC).", "Our DFT code, r²SCAN single point with band energies (7 atoms, 480 k-points, bands at 13 k-points): 14 s on 4 vCPUs (AMD EPYC).", "Our DFT code, r²SCAN single point with density of states (7 atoms, 225 k-points, 1,800-point k-mesh for the density of states): 9 s on 16 vCPUs (AMD EPYC).", "Our DFT code, r²SCAN+SOC single point with density of states (7 atoms, 225 k-points, 1,800-point k-mesh for the density of states): 24 s on 16 vCPUs (AMD EPYC).", "Our DFT code, r²SCAN+SOC single point with band energies (7 atoms, 225 k-points, bands at 13 k-points): 8 s on 16 vCPUs (AMD EPYC).", "Together these used 37 vCPU-minutes."]}}